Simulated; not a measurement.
{"material": "amorphous Nb₀.₉Si₀.₁O₂.₄₅ on GaN", "family": "amorphous insulators on GaN and silicon carbide", "design": {"channel": "GaN", "host": "Nb", "guest": "Si", "share": 0.1, "nitrogen": 0}, "what": "one periodic stack of amorphous Nb₀.₉Si₀.₁O₂.₄₅ and GaN(0001), with two interfaces", "formula": "Ga120Nb28H18N120O85Si3", "method": "Quenched from the melt with the learned potential PET-MAD, and partly relaxed in r²SCAN with the channel's inner planes held. The barriers use this stack's line-up, HSE06 edges for the channel, and dielectric-dependent PBE0 edges for the vibrating glass. The channel is two mirrored halves, whose backs are capped with hydrogen and face each other across a gap.", "check_against_measurements": {"summary": "Barriers for holes were compared with 18 photoemission values from three groups, mostly of simple oxides on GaN. A change of insulator within one group's values was 0.63 eV off, against 1.03 eV for predicting no change, but among the metal oxides alone it was hardly better than predicting no change. Barriers for electrons failed the same check (1.6 eV off, no better than no change), and oxynitrides, the interface's own dipole and the other properties are unchecked.", "properties": {"barrier for holes": {"bar": "missed, with an error in a change of 0.63 eV, where 0.5 was allowed and predicting no change gives 1.03", "least_change_taken_as_resolved": "0.65 eV"}}, "failed": {"barrier for electrons": "an error in a change of 1.63 eV, against a bar of 0.50 and 1.60 for predicting no change"}}, "known_limit": "Against 12 measured cases on GaN and SiC, ten of this method's conduction edges were within about 0.8 eV, as often high as low. MgO's was about 3 eV too low, and that of an oxide of Al and Ti 1.5 eV too high. So a change in the barrier for electrons between insulators was no better than predicting none.", "caveats": ["By our own rule, a cell is partly crystallised if its cations' strongest Bragg peak is over half a perfect crystal's. Glassy ones have 0.15 to 0.4 of it, and some lie between.", "The hybrid's gaps of these glasses can miss those of real films by about 2 eV either way. Silica's is 9.9 eV against a measured 8.9 (Afanas'ev and Stesmans, 2000), and MgO's barriers on GaN are 2.3 eV for holes and 0.1 for electrons, against a measured 1.2 and 2.8 (Supardan and colleagues, 2019)."], "quench_ps": 13.8, "partly_crystallised": false, "strongest_bragg_peak_of_the_cations": 0.25, "barriers_ev": {"electrons": 0.726, "holes": 1.338}, "r2scan_gap_at_one_k_point_ev": 2.416, "largest_force_left_ev_angstrom": 0.473, "structure_from_learned_potential": {"lattice_angstrom": [[9.567, 5.524, 0.0], [-9.567, 5.524, 0.0], [0.0, 0.0, 49.583]], "sites_fractional": [["Ga", 0.9996, 0.5039, 0.5672], ["Ga", 0.1684, 0.8323, 0.5621], ["Ga", 0.0034, 0.0035, 0.5639], ["Ga", 0.1698, 0.3379, 0.5673], ["Ga", 0.3326, 0.6677, 0.5673], ["Ga", 0.3351, 0.1693, 0.5583], ["Ga", 0.5028, 0.4994, 0.5676], ["Ga", 0.6722, 0.841, 0.5695], ["Ga", 0.5006, 0.0068, 0.5674], ["Ga", 0.671, 0.3366, 0.5647], ["Ga", 0.8421, 0.6725, 0.5669], ["Ga", 0.836, 0.1699, 0.5672], ["N", 0.168, 0.6642, 0.5523], ["N", 0.336, 0.0028, 0.5515], ["N", 0.1696, 0.1733, 0.5521], ["N", 0.3378, 0.5031, 0.5543], ["N", 0.5018, 0.8376, 0.5557], ["N", 0.5029, 0.3353, 0.5518], ["N", 0.6705, 0.6716, 0.5558], ["N", 0.8355, 0.0029, 0.5534], ["N", 0.6689, 0.1678, 0.5533], ["N", 0.836, 0.505, 0.5525], ["N", 0.0022, 0.8366, 0.5514], ["N", 0.0026, 0.3375, 0.5543], ["Ga", 0.1666, 0.6647, 0.5133], ["Ga", 0.3344, 0.9992, 0.5122], ["Ga", 0.1654, 0.1679, 0.5125], ["Ga", 0.334, 0.5004, 0.5144], ["Ga", 0.5005, 0.8337, 0.5149], ["Ga", 0.5024, 0.3358, 0.5125], ["Ga", 0.6677, 0.6681, 0.515], ["Ga", 0.8324, 0.0, 0.514], ["Ga", 0.6672, 0.1665, 0.5139], ["Ga", 0.8346, 0.5015, 0.5136], ["Ga", 0.9993, 0.833, 0.5128], ["Ga", 0.0, 0.334, 0.5144], ["N", 0.0, 0.5, 0.5006], ["N", 0.1667, 0.8333, 0.5006], ["N", 0.0, 0.0, 0.5006], ["N", 0.1667, 0.3333, 0.5006], ["N", 0.3333, 0.6667, 0.5006], ["N", 0.3333, 0.1667, 0.5006], ["N", 0.5, 0.5, 0.5006], ["N", 0.6667, 0.8333, 0.5006], ["N", 0.5, 0.0, 0.5006], ["N", 0.6667, 0.3333, 0.5006], ["N", 0.8333, 0.6667, 0.5006], ["N", 0.8333, 0.1667, 0.5006], ["Ga", 0.0, 0.5, 0.4611], ["Ga", 0.1667, 0.8333, 0.4611], ["Ga", 0.0, 0.0, 0.4611], ["Ga", 0.1667, 0.3333, 0.4611], ["Ga", 0.3333, 0.6667, 0.4611], ["Ga", 0.3333, 0.1667, 0.4611], ["Ga", 0.5, 0.5, 0.4611], ["Ga", 0.6667, 0.8333, 0.4611], ["Ga", 0.5, 0.0, 0.4611], ["Ga", 0.6667, 0.3333, 0.4611], ["Ga", 0.8333, 0.6667, 0.4611], ["Ga", 0.8333, 0.1667, 0.4611], ["N", 0.1667, 0.6667, 0.4482], ["N", 0.3333, 1.0, 0.4482], ["N", 0.1667, 0.1667, 0.4482], ["N", 0.3333, 0.5, 0.4482], ["N", 0.5, 0.8333, 0.4482], ["N", 0.5, 0.3333, 0.4482], ["N", 0.6667, 0.6667, 0.4482], ["N", 0.8333, 1.0, 0.4482], ["N", 0.6667, 0.1667, 0.4482], ["N", 0.8333, 0.5, 0.4482], ["N", 0.0, 0.8333, 0.4482], ["N", 1.0, 0.3333, 0.4482], ["Ga", 0.1667, 0.6667, 0.4087], ["Ga", 0.3333, 1.0, 0.4087], ["Ga", 0.1667, 0.1667, 0.4087], ["Ga", 0.3333, 0.5, 0.4087], ["Ga", 0.5, 0.8333, 0.4087], ["Ga", 0.5, 0.3333, 0.4087], ["Ga", 0.6667, 0.6667, 0.4087], ["Ga", 0.8333, 1.0, 0.4087], ["Ga", 0.6667, 0.1667, 0.4087], ["Ga", 0.8333, 0.5, 0.4087], ["Ga", 0.0, 0.8333, 0.4087], ["Ga", 1.0, 0.3333, 0.4087], ["N", 0.0, 0.5, 0.3958], ["N", 0.1667, 0.8333, 0.3958], ["N", 0.0, 0.0, 0.3958], ["N", 0.1667, 0.3333, 0.3958], ["N", 0.3333, 0.6667, 0.3958], ["N", 0.3333, 0.1667, 0.3958], ["N", 0.5, 0.5, 0.3958], ["N", 0.6667, 0.8333, 0.3958], ["N", 0.5, 0.0, 0.3958], ["N", 0.6667, 0.3333, 0.3958], ["N", 0.8333, 0.6667, 0.3958], ["N", 0.8333, 0.1667, 0.3958], ["Ga", 0.0, 0.5, 0.3564], ["Ga", 0.1667, 0.8333, 0.3564], ["Ga", 0.0, 0.0, 0.3564], ["Ga", 0.1667, 0.3333, 0.3564], ["Ga", 0.3333, 0.6667, 0.3564], ["Ga", 0.3333, 0.1667, 0.3564], ["Ga", 0.5, 0.5, 0.3564], ["Ga", 0.6667, 0.8333, 0.3564], ["Ga", 0.5, 0.0, 0.3564], ["Ga", 0.6667, 0.3333, 0.3564], ["Ga", 0.8333, 0.6667, 0.3564], ["Ga", 0.8333, 0.1667, 0.3564], ["N", 0.1667, 0.6667, 0.3434], ["N", 0.3333, 1.0, 0.3434], ["N", 0.1667, 0.1667, 0.3434], ["N", 0.3333, 0.5, 0.3434], ["N", 0.5, 0.8333, 0.3434], ["N", 0.5, 0.3333, 0.3434], ["N", 0.6667, 0.6667, 0.3434], ["N", 0.8333, 1.0, 0.3434], ["N", 0.6667, 0.1667, 0.3434], ["N", 0.8333, 0.5, 0.3434], ["N", 0.0, 0.8333, 0.3434], ["N", 1.0, 0.3333, 0.3434], ["H", 0.3333, 1.0, 0.3229], ["H", 0.1667, 0.1667, 0.3229], ["H", 0.3333, 0.5, 0.3229], ["H", 0.5, 0.8333, 0.3229], ["H", 0.6667, 0.6667, 0.3229], ["H", 0.6667, 0.1667, 0.3229], ["H", 0.8333, 0.5, 0.3229], ["H", 0.0, 0.8333, 0.3229], ["H", 1.0, 0.3333, 0.3229], ["Ga", 0.9984, 0.4977, 0.9997], ["Ga", 0.1677, 0.8373, 0.0014], ["Ga", 1.0, 0.002, 0.0015], ["Ga", 0.1675, 0.3355, 0.0003], ["Ga", 0.331, 0.6705, 0.9997], ["Ga", 0.3345, 0.1686, 0.9995], ["Ga", 0.4983, 0.5024, 0.0008], ["Ga", 0.6692, 0.8369, 0.9994], ["Ga", 0.5083, 0.0089, 0.998], ["Ga", 0.6671, 0.3358, 0.001], ["Ga", 0.8339, 0.668, 0.0013], ["Ga", 0.8377, 0.1678, 0.0004], ["N", 0.1633, 0.6669, 0.0126], ["N", 0.3386, 0.0032, 0.0124], ["N", 0.1678, 0.1691, 0.0129], ["N", 0.332, 0.5049, 0.0132], ["N", 0.5006, 0.8368, 0.0114], ["N", 0.4987, 0.3363, 0.0133], ["N", 0.6664, 0.6688, 0.0125], ["N", 0.833, 0.0007, 0.0139], ["N", 0.6731, 0.1709, 0.0135], ["N", 0.835, 0.5023, 0.013], ["N", 0.9999, 0.8352, 0.0143], ["N", 0.002, 0.3347, 0.0135], ["Ga", 0.166, 0.6662, 0.0521], ["Ga", 0.335, 0.001, 0.0519], ["Ga", 0.1671, 0.1672, 0.0522], ["Ga", 0.3329, 0.5007, 0.0523], ["Ga", 0.5003, 0.8343, 0.0514], ["Ga", 0.4996, 0.3336, 0.0523], ["Ga", 0.6666, 0.6673, 0.0522], ["Ga", 0.8332, 0.0002, 0.0526], ["Ga", 0.6677, 0.1668, 0.0523], ["Ga", 0.8339, 0.5001, 0.0523], ["Ga", 1.0, 0.8336, 0.0529], ["Ga", 0.0002, 0.3333, 0.0524], ["N", 0.0, 0.5, 0.0653], ["N", 0.1667, 0.8333, 0.0653], ["N", 0.0, 0.0, 0.0653], ["N", 0.1667, 0.3333, 0.0653], ["N", 0.3333, 0.6667, 0.0653], ["N", 0.3333, 0.1667, 0.0653], ["N", 0.5, 0.5, 0.0653], ["N", 0.6667, 0.8333, 0.0653], ["N", 0.5, 0.0, 0.0653], ["N", 0.6667, 0.3333, 0.0653], ["N", 0.8333, 0.6667, 0.0653], ["N", 0.8333, 0.1667, 0.0653], ["Ga", 0.0, 0.5, 0.1048], ["Ga", 0.1667, 0.8333, 0.1048], ["Ga", 0.0, 0.0, 0.1048], ["Ga", 0.1667, 0.3333, 0.1048], ["Ga", 0.3333, 0.6667, 0.1048], ["Ga", 0.3333, 0.1667, 0.1048], ["Ga", 0.5, 0.5, 0.1048], ["Ga", 0.6667, 0.8333, 0.1048], ["Ga", 0.5, 0.0, 0.1048], ["Ga", 0.6667, 0.3333, 0.1048], ["Ga", 0.8333, 0.6667, 0.1048], ["Ga", 0.8333, 0.1667, 0.1048], ["N", 0.1667, 0.6667, 0.1177], ["N", 0.3333, 1.0, 0.1177], ["N", 0.1667, 0.1667, 0.1177], ["N", 0.3333, 0.5, 0.1177], ["N", 0.5, 0.8333, 0.1177], ["N", 0.5, 0.3333, 0.1177], ["N", 0.6667, 0.6667, 0.1177], ["N", 0.8333, 1.0, 0.1177], ["N", 0.6667, 0.1667, 0.1177], ["N", 0.8333, 0.5, 0.1177], ["N", 0.0, 0.8333, 0.1177], ["N", 1.0, 0.3333, 0.1177], ["Ga", 0.1667, 0.6667, 0.1571], ["Ga", 0.3333, 1.0, 0.1571], ["Ga", 0.1667, 0.1667, 0.1571], ["Ga", 0.3333, 0.5, 0.1571], ["Ga", 0.5, 0.8333, 0.1571], ["Ga", 0.5, 0.3333, 0.1571], ["Ga", 0.6667, 0.6667, 0.1571], ["Ga", 0.8333, 1.0, 0.1571], ["Ga", 0.6667, 0.1667, 0.1571], ["Ga", 0.8333, 0.5, 0.1571], ["Ga", 0.0, 0.8333, 0.1571], ["Ga", 1.0, 0.3333, 0.1571], ["N", 0.0, 0.5, 0.1701], ["N", 0.1667, 0.8333, 0.1701], ["N", 0.0, 0.0, 0.1701], ["N", 0.1667, 0.3333, 0.1701], ["N", 0.3333, 0.6667, 0.1701], ["N", 0.3333, 0.1667, 0.1701], ["N", 0.5, 0.5, 0.1701], ["N", 0.6667, 0.8333, 0.1701], ["N", 0.5, 0.0, 0.1701], ["N", 0.6667, 0.3333, 0.1701], ["N", 0.8333, 0.6667, 0.1701], ["N", 0.8333, 0.1667, 0.1701], ["Ga", 0.0, 0.5, 0.2095], ["Ga", 0.1667, 0.8333, 0.2095], ["Ga", 0.0, 0.0, 0.2095], ["Ga", 0.1667, 0.3333, 0.2095], ["Ga", 0.3333, 0.6667, 0.2095], ["Ga", 0.3333, 0.1667, 0.2095], ["Ga", 0.5, 0.5, 0.2095], ["Ga", 0.6667, 0.8333, 0.2095], ["Ga", 0.5, 0.0, 0.2095], ["Ga", 0.6667, 0.3333, 0.2095], ["Ga", 0.8333, 0.6667, 0.2095], ["Ga", 0.8333, 0.1667, 0.2095], ["N", 0.1667, 0.6667, 0.2224], ["N", 0.3333, 1.0, 0.2224], ["N", 0.1667, 0.1667, 0.2224], ["N", 0.3333, 0.5, 0.2224], ["N", 0.5, 0.8333, 0.2224], ["N", 0.5, 0.3333, 0.2224], ["N", 0.6667, 0.6667, 0.2224], ["N", 0.8333, 1.0, 0.2224], ["N", 0.6667, 0.1667, 0.2224], ["N", 0.8333, 0.5, 0.2224], ["N", 0.0, 0.8333, 0.2224], ["N", 1.0, 0.3333, 0.2224], ["H", 0.3333, 1.0, 0.243], ["H", 0.1667, 0.1667, 0.243], ["H", 0.3333, 0.5, 0.243], ["H", 0.5, 0.8333, 0.243], ["H", 0.6667, 0.6667, 0.243], ["H", 0.6667, 0.1667, 0.243], ["H", 0.8333, 0.5, 0.243], ["H", 0.0, 0.8333, 0.243], ["H", 1.0, 0.3333, 0.243], ["O", 0.4504, 0.9192, 0.8094], ["Nb", 0.8275, 0.9994, 0.9387], ["O", 0.035, 0.7531, 0.9145], ["O", 0.7085, 0.8328, 0.7425], ["Nb", 0.9912, 0.8259, 0.946], ["O", 0.8877, 0.831, 0.8149], ["O", 0.6983, 0.8721, 0.9626], ["Nb", 0.1926, 0.877, 0.8937], ["O", 0.5613, 0.5456, 0.6511], ["O", 0.3382, 0.0892, 0.7998], ["O", 0.2989, 0.9228, 0.7468], ["O", 0.7779, 0.037, 0.7133], ["Nb", 0.3517, 0.8116, 0.8396], ["O", 0.1805, 0.3551, 0.9629], ["O", 0.681, 0.4242, 0.7433], ["O", 0.9046, 0.0427, 0.8654], ["O", 0.9257, 0.4836, 0.7851], ["Nb", 0.4177, 0.9954, 0.7767], ["O", 0.8479, 0.6808, 0.9638], ["O", 0.9682, 0.866, 0.6499], ["O", 0.5378, 0.1834, 0.7688], ["O", 0.7056, 0.153, 0.8662], ["Nb", 0.2882, 0.9802, 0.7094], ["Si", 0.3522, 0.1772, 0.9318], ["O", 0.1903, 0.6836, 0.8909], ["O", 0.7505, 0.9066, 0.6653], ["O", 0.6448, 0.3648, 0.8034], ["Nb", 0.4557, 0.0477, 0.64], ["O", 0.7966, 0.516, 0.6425], ["O", 0.8329, 0.1566, 0.6039], ["O", 0.9906, 0.5192, 0.6041], ["Nb", 0.0495, 0.078, 0.8884], ["O", 0.9735, 0.5266, 0.844], ["O", 0.7623, 0.238, 0.9306], ["O", 0.5563, 0.9585, 0.7607], ["O", 0.362, 0.4366, 0.717], ["Si", 0.931, 0.5968, 0.6229], ["O", 0.2591, 0.0334, 0.6378], ["O", 0.1363, 0.4134, 0.8097], ["O", 0.432, 0.366, 0.7678], ["O", 0.3537, 0.6225, 0.6609], ["Nb", 0.0727, 0.5466, 0.8104], ["O", 0.9415, 0.4234, 0.9017], ["O", 0.1291, 0.9943, 0.6949], ["O", 0.7866, 0.223, 0.7566], ["O", 0.0969, 0.3653, 0.863], ["O", 0.5633, 0.4383, 0.6949], ["Nb", 0.692, 0.9934, 0.8691], ["Nb", 0.4737, 0.3651, 0.7269], ["O", 0.0436, 0.0122, 0.6], ["Nb", 0.6045, 0.4166, 0.6287], ["O", 0.3491, 0.3175, 0.9204], ["Nb", 0.0657, 0.5054, 0.874], ["Nb", 0.3072, 0.7028, 0.9253], ["O", 0.4687, 0.5144, 0.9643], ["O", 0.0719, 0.9299, 0.8755], ["O", 0.2212, 0.049, 0.9151], ["O", 0.899, 0.7004, 0.6034], ["Nb", 0.7391, 0.01, 0.7509], ["O", 0.1988, 0.217, 0.8695], ["Nb", 0.7415, 0.3512, 0.7692], ["Nb", 0.2443, 0.6584, 0.6381], ["O", 0.501, 0.4542, 0.6029], ["Nb", 0.187, 0.3079, 0.8348], ["O", 0.554, 0.0532, 0.9626], ["Nb", 0.4528, 0.2858, 0.7979], ["Nb", 0.9616, 0.3333, 0.9353], ["O", 0.3455, 0.8501, 0.6453], ["Nb", 0.1227, 0.3101, 0.6402], ["O", 0.3703, 0.3559, 0.8244], ["O", 0.7086, 0.9392, 0.8319], ["O", 0.6938, 0.8753, 0.6067], ["O", 0.9823, 0.4536, 0.9629], ["O", 0.5098, 0.2446, 0.646], ["O", 0.4923, 0.8523, 0.865], ["O", 0.0761, 0.14, 0.8199], ["O", 0.0628, 0.6991, 0.644], ["O", 0.9967, 0.1816, 0.9176], ["O", 0.6772, 0.3574, 0.6008], ["Nb", 0.4421, 0.5187, 0.6787], ["O", 0.2438, 0.6184, 0.8437], ["O", 0.2735, 0.3516, 0.6634], ["O", 0.3223, 0.1684, 0.9633], ["O", 0.1849, 0.8362, 0.5985], ["O", 0.2702, 0.8992, 0.8574], ["O", 0.1936, 0.7262, 0.8029], ["O", 0.713, 0.9709, 0.9084], ["O", 0.9826, 0.9815, 0.9645], ["O", 0.3649, 0.1742, 0.7226], ["O", 0.479, 0.0427, 0.6032], ["Nb", 0.0989, 0.9087, 0.6204], ["O", 0.308, 0.6488, 0.6045], ["O", 0.9621, 0.1425, 0.6476], ["O", 0.853, 0.7681, 0.7021], ["O", 0.1715, 0.3236, 0.6042], ["O", 0.861, 0.0358, 0.7803], ["O", 0.1752, 0.4888, 0.9222], ["O", 0.6517, 0.3309, 0.9651], ["O", 0.3077, 0.6863, 0.9626], ["O", 0.9193, 0.9163, 0.9181], ["O", 0.436, 0.6476, 0.9192], ["Nb", 0.3312, 0.4543, 0.9388], ["O", 0.095, 0.4576, 0.6473], ["Si", 0.6158, 0.1995, 0.9458], ["Nb", 0.0132, 0.8135, 0.6822], ["Nb", 0.8798, 0.9813, 0.816], ["O", 0.1449, 0.8478, 0.965], ["O", 0.4227, 0.0248, 0.6854], ["O", 0.8845, 0.1649, 0.9638], ["O", 0.549, 0.6987, 0.6981], ["Nb", 0.7695, 0.0218, 0.632], ["O", 0.1533, 0.7838, 0.6984], ["Nb", 0.728, 0.8463, 0.701], ["O", 0.4988, 0.1878, 0.9241], ["O", 0.6347, 0.0594, 0.6463], ["O", 0.3428, 0.887, 0.9178]]}, "structure_after_r2scan": {"lattice_angstrom": [[9.567, 5.524, 0.0], [-9.567, 5.524, 0.0], [0.0, 0.0, 49.583]], "sites_fractional": [["Ga", 0.9982, 0.5001, 0.5666], ["Ga", 0.1661, 0.8293, 0.5619], ["Ga", 0.002, 0.9995, 0.564], ["Ga", 0.1683, 0.3338, 0.5671], ["Ga", 0.3303, 0.6628, 0.5672], ["Ga", 0.3345, 0.1667, 0.5591], ["Ga", 0.5009, 0.4951, 0.5676], ["Ga", 0.6702, 0.8359, 0.5689], ["Ga", 0.4992, 0.0036, 0.5672], ["Ga", 0.6699, 0.3335, 0.5646], ["Ga", 0.8393, 0.6673, 0.5662], ["Ga", 0.8348, 0.1657, 0.5676], ["N", 0.1669, 0.6614, 0.552], ["N", 0.3345, 0.9999, 0.5514], ["N", 0.1683, 0.169, 0.5521], ["N", 0.3363, 0.499, 0.554], ["N", 0.4997, 0.8337, 0.5556], ["N", 0.5019, 0.3321, 0.5516], ["N", 0.6682, 0.6671, 0.5554], ["N", 0.8343, 0.9992, 0.5533], ["N", 0.6684, 0.1649, 0.5533], ["N", 0.8349, 0.5012, 0.552], ["N", 0.9999, 0.8328, 0.5512], ["N", 0.001, 0.3334, 0.5542], ["Ga", 0.1665, 0.6644, 0.5133], ["Ga", 0.3343, 0.9992, 0.5123], ["Ga", 0.1655, 0.1675, 0.5127], ["Ga", 0.3338, 0.4999, 0.5144], ["Ga", 0.5, 0.8332, 0.5149], ["Ga", 0.502, 0.3351, 0.5126], ["Ga", 0.6672, 0.6674, 0.5149], ["Ga", 0.8324, 0.9998, 0.514], ["Ga", 0.6673, 0.1663, 0.514], ["Ga", 0.8343, 0.5009, 0.5134], ["Ga", 0.9989, 0.8327, 0.5127], ["Ga", 0.9997, 0.3334, 0.5145], ["N", 0.0, 0.5, 0.5006], ["N", 0.1667, 0.8333, 0.5006], ["N", 0.0, 0.0, 0.5006], ["N", 0.1667, 0.3333, 0.5006], ["N", 0.3333, 0.6667, 0.5006], ["N", 0.3333, 0.1667, 0.5006], ["N", 0.5, 0.5, 0.5006], ["N", 0.6667, 0.8333, 0.5006], ["N", 0.5, 0.0, 0.5006], ["N", 0.6667, 0.3333, 0.5006], ["N", 0.8333, 0.6667, 0.5006], ["N", 0.8333, 0.1667, 0.5006], ["Ga", 0.0, 0.5, 0.4611], ["Ga", 0.1667, 0.8333, 0.4611], ["Ga", 0.0, 0.0, 0.4611], ["Ga", 0.1667, 0.3333, 0.4611], ["Ga", 0.3333, 0.6667, 0.4611], ["Ga", 0.3333, 0.1667, 0.4611], ["Ga", 0.5, 0.5, 0.4611], ["Ga", 0.6667, 0.8333, 0.4611], ["Ga", 0.5, 0.0, 0.4611], ["Ga", 0.6667, 0.3333, 0.4611], ["Ga", 0.8333, 0.6667, 0.4611], ["Ga", 0.8333, 0.1667, 0.4611], ["N", 0.1667, 0.6667, 0.4482], ["N", 0.3333, 1.0, 0.4482], ["N", 0.1667, 0.1667, 0.4482], ["N", 0.3333, 0.5, 0.4482], ["N", 0.5, 0.8333, 0.4482], ["N", 0.5, 0.3333, 0.4482], ["N", 0.6667, 0.6667, 0.4482], ["N", 0.8333, 1.0, 0.4482], ["N", 0.6667, 0.1667, 0.4482], ["N", 0.8333, 0.5, 0.4482], ["N", 0.0, 0.8333, 0.4482], ["N", 1.0, 0.3333, 0.4482], ["Ga", 0.1667, 0.6667, 0.4087], ["Ga", 0.3333, 1.0, 0.4087], ["Ga", 0.1667, 0.1667, 0.4087], ["Ga", 0.3333, 0.5, 0.4087], ["Ga", 0.5, 0.8333, 0.4087], ["Ga", 0.5, 0.3333, 0.4087], ["Ga", 0.6667, 0.6667, 0.4087], ["Ga", 0.8333, 1.0, 0.4087], ["Ga", 0.6667, 0.1667, 0.4087], ["Ga", 0.8333, 0.5, 0.4087], ["Ga", 0.0, 0.8333, 0.4087], ["Ga", 1.0, 0.3333, 0.4087], ["N", 0.0, 0.5, 0.3958], ["N", 0.1667, 0.8333, 0.3958], ["N", 0.0, 0.0, 0.3958], ["N", 0.1667, 0.3333, 0.3958], ["N", 0.3333, 0.6667, 0.3958], ["N", 0.3333, 0.1667, 0.3958], ["N", 0.5, 0.5, 0.3958], ["N", 0.6667, 0.8333, 0.3958], ["N", 0.5, 0.0, 0.3958], ["N", 0.6667, 0.3333, 0.3958], ["N", 0.8333, 0.6667, 0.3958], ["N", 0.8333, 0.1667, 0.3958], ["Ga", 0.0, 0.5, 0.3564], ["Ga", 0.1667, 0.8333, 0.3564], ["Ga", 0.0, 0.0, 0.3564], ["Ga", 0.1667, 0.3333, 0.3564], ["Ga", 0.3333, 0.6667, 0.3564], ["Ga", 0.3333, 0.1667, 0.3564], ["Ga", 0.5, 0.5, 0.3564], ["Ga", 0.6667, 0.8333, 0.3564], ["Ga", 0.5, 0.0, 0.3564], ["Ga", 0.6667, 0.3333, 0.3564], ["Ga", 0.8333, 0.6667, 0.3564], ["Ga", 0.8333, 0.1667, 0.3564], ["N", 0.1667, 0.6667, 0.3434], ["N", 0.3333, 1.0, 0.3434], ["N", 0.1667, 0.1667, 0.3434], ["N", 0.3333, 0.5, 0.3434], ["N", 0.5, 0.8333, 0.3434], ["N", 0.5, 0.3333, 0.3434], ["N", 0.6667, 0.6667, 0.3434], ["N", 0.8333, 1.0, 0.3434], ["N", 0.6667, 0.1667, 0.3434], ["N", 0.8333, 0.5, 0.3434], ["N", 0.0, 0.8333, 0.3434], ["N", 1.0, 0.3333, 0.3434], ["H", 0.3333, 1.0, 0.3229], ["H", 0.1667, 0.1667, 0.3229], ["H", 0.3333, 0.5, 0.3229], ["H", 0.5, 0.8333, 0.3229], ["H", 0.6667, 0.6667, 0.3229], ["H", 0.6667, 0.1667, 0.3229], ["H", 0.8333, 0.5, 0.3229], ["H", 0.0, 0.8333, 0.3229], ["H", 1.0, 0.3333, 0.3229], ["Ga", 0.9958, 0.4944, 0.9985], ["Ga", 0.1659, 0.8356, 0.0014], ["Ga", 0.9983, 0.9998, 0.0015], ["Ga", 0.1666, 0.3337, 0.0005], ["Ga", 0.3291, 0.669, 0.9998], ["Ga", 0.3327, 0.1668, 0.9996], ["Ga", 0.4968, 0.5002, 0.001], ["Ga", 0.6663, 0.8343, 0.0006], ["Ga", 0.5071, 0.0078, 0.9977], ["Ga", 0.6648, 0.3338, 0.0004], ["Ga", 0.8321, 0.6658, 0.0015], ["Ga", 0.8359, 0.1667, 0.0002], ["N", 0.1603, 0.6641, 0.0123], ["N", 0.3373, 0.0016, 0.0122], ["N", 0.1662, 0.1668, 0.013], ["N", 0.3312, 0.5037, 0.0132], ["N", 0.4985, 0.8359, 0.0116], ["N", 0.4974, 0.3342, 0.0132], ["N", 0.6648, 0.6667, 0.0128], ["N", 0.8319, 0.0001, 0.0139], ["N", 0.6715, 0.1698, 0.0132], ["N", 0.8336, 0.4996, 0.0126], ["N", 0.998, 0.8335, 0.0143], ["N", 0.0006, 0.3334, 0.0131], ["Ga", 0.1652, 0.6656, 0.052], ["Ga", 0.3348, 0.0007, 0.0518], ["Ga", 0.1669, 0.1668, 0.0523], ["Ga", 0.3328, 0.5006, 0.0524], ["Ga", 0.4996, 0.8342, 0.0516], ["Ga", 0.4996, 0.3332, 0.0523], ["Ga", 0.6664, 0.6668, 0.0524], ["Ga", 0.8333, 0.0004, 0.0527], ["Ga", 0.6674, 0.1668, 0.0522], ["Ga", 0.8337, 0.4996, 0.0521], ["Ga", 0.9997, 0.8334, 0.053], ["Ga", 0.9999, 0.3333, 0.0523], ["N", 0.0, 0.5, 0.0653], ["N", 0.1667, 0.8333, 0.0653], ["N", 0.0, 0.0, 0.0653], ["N", 0.1667, 0.3333, 0.0653], ["N", 0.3333, 0.6667, 0.0653], ["N", 0.3333, 0.1667, 0.0653], ["N", 0.5, 0.5, 0.0653], ["N", 0.6667, 0.8333, 0.0653], ["N", 0.5, 0.0, 0.0653], ["N", 0.6667, 0.3333, 0.0653], ["N", 0.8333, 0.6667, 0.0653], ["N", 0.8333, 0.1667, 0.0653], ["Ga", 0.0, 0.5, 0.1048], ["Ga", 0.1667, 0.8333, 0.1048], ["Ga", 0.0, 0.0, 0.1048], ["Ga", 0.1667, 0.3333, 0.1048], ["Ga", 0.3333, 0.6667, 0.1048], ["Ga", 0.3333, 0.1667, 0.1048], ["Ga", 0.5, 0.5, 0.1048], ["Ga", 0.6667, 0.8333, 0.1048], ["Ga", 0.5, 0.0, 0.1048], ["Ga", 0.6667, 0.3333, 0.1048], ["Ga", 0.8333, 0.6667, 0.1048], ["Ga", 0.8333, 0.1667, 0.1048], ["N", 0.1667, 0.6667, 0.1177], ["N", 0.3333, 1.0, 0.1177], ["N", 0.1667, 0.1667, 0.1177], ["N", 0.3333, 0.5, 0.1177], ["N", 0.5, 0.8333, 0.1177], ["N", 0.5, 0.3333, 0.1177], ["N", 0.6667, 0.6667, 0.1177], ["N", 0.8333, 1.0, 0.1177], ["N", 0.6667, 0.1667, 0.1177], ["N", 0.8333, 0.5, 0.1177], ["N", 0.0, 0.8333, 0.1177], ["N", 1.0, 0.3333, 0.1177], ["Ga", 0.1667, 0.6667, 0.1571], ["Ga", 0.3333, 1.0, 0.1571], ["Ga", 0.1667, 0.1667, 0.1571], ["Ga", 0.3333, 0.5, 0.1571], ["Ga", 0.5, 0.8333, 0.1571], ["Ga", 0.5, 0.3333, 0.1571], ["Ga", 0.6667, 0.6667, 0.1571], ["Ga", 0.8333, 1.0, 0.1571], ["Ga", 0.6667, 0.1667, 0.1571], ["Ga", 0.8333, 0.5, 0.1571], ["Ga", 0.0, 0.8333, 0.1571], ["Ga", 1.0, 0.3333, 0.1571], ["N", 0.0, 0.5, 0.1701], ["N", 0.1667, 0.8333, 0.1701], ["N", 0.0, 0.0, 0.1701], ["N", 0.1667, 0.3333, 0.1701], ["N", 0.3333, 0.6667, 0.1701], ["N", 0.3333, 0.1667, 0.1701], ["N", 0.5, 0.5, 0.1701], ["N", 0.6667, 0.8333, 0.1701], ["N", 0.5, 0.0, 0.1701], ["N", 0.6667, 0.3333, 0.1701], ["N", 0.8333, 0.6667, 0.1701], ["N", 0.8333, 0.1667, 0.1701], ["Ga", 0.0, 0.5, 0.2095], ["Ga", 0.1667, 0.8333, 0.2095], ["Ga", 0.0, 0.0, 0.2095], ["Ga", 0.1667, 0.3333, 0.2095], ["Ga", 0.3333, 0.6667, 0.2095], ["Ga", 0.3333, 0.1667, 0.2095], ["Ga", 0.5, 0.5, 0.2095], ["Ga", 0.6667, 0.8333, 0.2095], ["Ga", 0.5, 0.0, 0.2095], ["Ga", 0.6667, 0.3333, 0.2095], ["Ga", 0.8333, 0.6667, 0.2095], ["Ga", 0.8333, 0.1667, 0.2095], ["N", 0.1667, 0.6667, 0.2224], ["N", 0.3333, 1.0, 0.2224], ["N", 0.1667, 0.1667, 0.2224], ["N", 0.3333, 0.5, 0.2224], ["N", 0.5, 0.8333, 0.2224], ["N", 0.5, 0.3333, 0.2224], ["N", 0.6667, 0.6667, 0.2224], ["N", 0.8333, 1.0, 0.2224], ["N", 0.6667, 0.1667, 0.2224], ["N", 0.8333, 0.5, 0.2224], ["N", 0.0, 0.8333, 0.2224], ["N", 1.0, 0.3333, 0.2224], ["H", 0.3333, 1.0, 0.243], ["H", 0.1667, 0.1667, 0.243], ["H", 0.3333, 0.5, 0.243], ["H", 0.5, 0.8333, 0.243], ["H", 0.6667, 0.6667, 0.243], ["H", 0.6667, 0.1667, 0.243], ["H", 0.8333, 0.5, 0.243], ["H", 0.0, 0.8333, 0.243], ["H", 1.0, 0.3333, 0.243], ["O", 0.4321, 0.8867, 0.8127], ["Nb", 0.8187, 0.9888, 0.9408], ["O", 0.0278, 0.7415, 0.9154], ["O", 0.687, 0.7808, 0.7429], ["Nb", 0.9835, 0.8163, 0.9461], ["O", 0.9364, 0.8409, 0.8171], ["O", 0.689, 0.8596, 0.9637], ["Nb", 0.1885, 0.8743, 0.895], ["O", 0.5494, 0.5278, 0.6521], ["O", 0.2767, 0.0076, 0.796], ["O", 0.2802, 0.8875, 0.7411], ["O", 0.7349, 0.9888, 0.717], ["Nb", 0.3727, 0.8273, 0.8466], ["O", 0.1774, 0.3469, 0.9633], ["O", 0.648, 0.3523, 0.7439], ["O", 0.8814, 0.0223, 0.8665], ["O", 0.9047, 0.4334, 0.7837], ["Nb", 0.3545, 0.9065, 0.7763], ["O", 0.8394, 0.6728, 0.9639], ["O", 0.9506, 0.8432, 0.6488], ["O", 0.4969, 0.1057, 0.7717], ["O", 0.5948, 0.0138, 0.858], ["Nb", 0.2706, 0.9431, 0.7051], ["Si", 0.3445, 0.1716, 0.9319], ["O", 0.1833, 0.6806, 0.8886], ["O", 0.7328, 0.8853, 0.6654], ["O", 0.6068, 0.3007, 0.8028], ["Nb", 0.4499, 0.0345, 0.6397], ["O", 0.7908, 0.5061, 0.6428], ["O", 0.8287, 0.1439, 0.604], ["O", 0.9825, 0.5051, 0.6033], ["Nb", 0.0299, 0.0609, 0.8891], ["O", 0.9616, 0.482, 0.8385], ["O", 0.7545, 0.2377, 0.928], ["O", 0.501, 0.8715, 0.7624], ["O", 0.35, 0.4042, 0.7163], ["Si", 0.9205, 0.5812, 0.6218], ["O", 0.2511, 0.019, 0.6388], ["O", 0.1535, 0.4228, 0.8067], ["O", 0.3948, 0.2934, 0.7657], ["O", 0.3373, 0.6003, 0.6606], ["Nb", 0.0745, 0.5368, 0.8038], ["O", 0.9496, 0.3996, 0.8962], ["O", 0.1074, 0.9554, 0.6931], ["O", 0.7472, 0.1515, 0.7611], ["O", 0.1743, 0.4244, 0.8605], ["O", 0.555, 0.4168, 0.6947], ["Nb", 0.6535, 0.9062, 0.8723], ["Nb", 0.46, 0.3247, 0.7252], ["O", 0.0383, 0.0013, 0.6], ["Nb", 0.5978, 0.4084, 0.6288], ["O", 0.3417, 0.3099, 0.9195], ["Nb", 0.0707, 0.5068, 0.8689], ["Nb", 0.297, 0.6893, 0.9257], ["O", 0.4669, 0.5029, 0.9643], ["O", 0.0619, 0.9169, 0.8758], ["O", 0.2098, 0.0419, 0.916], ["O", 0.8875, 0.684, 0.6026], ["Nb", 0.689, 0.9383, 0.7551], ["O", 0.1671, 0.1999, 0.8679], ["Nb", 0.7116, 0.2893, 0.7715], ["Nb", 0.2341, 0.6398, 0.6373], ["O", 0.4946, 0.4465, 0.6028], ["Nb", 0.1779, 0.2938, 0.8329], ["O", 0.5536, 0.0506, 0.962], ["Nb", 0.4122, 0.204, 0.7943], ["Nb", 0.9518, 0.3256, 0.9332], ["O", 0.3385, 0.8331, 0.6408], ["Nb", 0.1091, 0.2906, 0.6393], ["O", 0.3302, 0.2848, 0.8203], ["O", 0.6935, 0.8245, 0.8417], ["O", 0.6877, 0.8616, 0.6061], ["O", 0.9723, 0.4441, 0.9615], ["O", 0.5026, 0.2326, 0.6445], ["O", 0.4601, 0.7569, 0.8704], ["O", 0.0221, 0.1419, 0.8208], ["O", 0.0533, 0.6856, 0.6424], ["O", 0.9842, 0.1697, 0.9174], ["O", 0.6757, 0.3559, 0.6005], ["Nb", 0.4253, 0.4933, 0.6797], ["O", 0.2077, 0.6638, 0.8368], ["O", 0.26, 0.3322, 0.6623], ["O", 0.3178, 0.1646, 0.9633], ["O", 0.1751, 0.8272, 0.598], ["O", 0.3044, 0.933, 0.8633], ["O", 0.1881, 0.699, 0.7847], ["O", 0.6988, 0.9511, 0.9106], ["O", 0.9752, 0.976, 0.9645], ["O", 0.3496, 0.1406, 0.7168], ["O", 0.4742, 0.0382, 0.6025], ["Nb", 0.0924, 0.8982, 0.6209], ["O", 0.2958, 0.6267, 0.6037], ["O", 0.9522, 0.1193, 0.6476], ["O", 0.8318, 0.7396, 0.7003], ["O", 0.1626, 0.3075, 0.6036], ["O", 0.7916, 0.9563, 0.7877], ["O", 0.169, 0.4834, 0.9235], ["O", 0.6476, 0.3266, 0.9643], ["O", 0.3012, 0.6798, 0.9629], ["O", 0.9075, 0.9034, 0.9185], ["O", 0.4297, 0.6366, 0.9209], ["Nb", 0.3276, 0.4459, 0.9395], ["O", 0.0793, 0.4358, 0.6459], ["Si", 0.6102, 0.1953, 0.9451], ["Nb", 0.9885, 0.7756, 0.68], ["Nb", 0.8613, 0.9409, 0.8216], ["O", 0.1392, 0.8454, 0.9651], ["O", 0.4127, 0.9937, 0.6818], ["O", 0.8722, 0.159, 0.963], ["O", 0.5243, 0.6743, 0.6979], ["Nb", 0.7629, 0.006, 0.6317], ["O", 0.1367, 0.7495, 0.6939], ["Nb", 0.7064, 0.819, 0.7005], ["O", 0.4895, 0.1789, 0.9236], ["O", 0.6294, 0.0467, 0.6453], ["O", 0.3307, 0.8742, 0.9194]]}, "definitions": "The barrier for holes is the channel's valence edge less the insulator's, and that for electrons is the insulator's conduction edge less the channel's. By our own rule, the glass's valence edge passes over one filled level for every 20 anions, which in oxides usually puts it 0.2 to 0.7 eV under the highest, and with nitrogen can put it further. Its conduction edge passes over up to as many empty levels that are spread over fewer than ten atoms.", "run_times": ["r²SCAN and HSE06 on the channel's crystal (4 atoms): 11 s on 16 vCPUs (Intel Xeon).", "melt, quench and vibrations of the glass with PET-MAD, 6 runs (100 atoms): 766 to 1,734 s each on 4 vCPUs (AMD EPYC, Intel Xeon).", "r²SCAN relaxation of the glass in the DFT code, 6 runs (100 atoms): 225 to 1,044 s each on 16 vCPUs (AMD EPYC, Intel Xeon).", "levels of the glass in the DFT code, once with HSE06 and twice with dielectric-dependent PBE0, 6 runs (100 atoms): 267 to 774 s each on 16 vCPUs (AMD EPYC, Intel Xeon).", "melt and quench of the insulator on the channel with PET-MAD, 10 runs (284 atoms): 726 to 4,429 s each on 16 vCPUs (AMD EPYC, Intel Xeon).", "r²SCAN relaxation of the stack in the DFT code, 10 runs (374 atoms): 495 to 721 s each on 16 vCPUs (AMD EPYC)."]}